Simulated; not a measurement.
{"material": "amorphous Si₁O₁.₄₅N₀.₃₆ on GaN", "family": "amorphous insulators on GaN and silicon carbide", "design": {"channel": "GaN", "host": "Si", "guest": null, "share": 0.3, "nitrogen": 0.2}, "what": "one periodic stack of amorphous Si₁O₁.₄₅N₀.₃₆ and GaN(0001), with two interfaces", "formula": "Ga120H18N138O72Si45", "method": "Quenched from the melt with the learned potential PET-MAD, and partly relaxed in r²SCAN with the channel's inner planes held. The barriers use this stack's line-up, HSE06 edges for the channel, and dielectric-dependent PBE0 edges for the vibrating glass. The channel is two mirrored halves, whose backs are capped with hydrogen and face each other across a gap.", "check_against_measurements": {"summary": "Barriers for holes were compared with 18 photoemission values from three groups, mostly of simple oxides on GaN. A change of insulator within one group's values was 0.63 eV off, against 1.03 eV for predicting no change, but among the metal oxides alone it was hardly better than predicting no change. Barriers for electrons failed the same check (1.6 eV off, no better than no change), and oxynitrides, the interface's own dipole and the other properties are unchecked.", "properties": {"barrier for holes": {"bar": "missed, with an error in a change of 0.63 eV, where 0.5 was allowed and predicting no change gives 1.03", "least_change_taken_as_resolved": "0.65 eV"}}, "failed": {"barrier for electrons": "an error in a change of 1.63 eV, against a bar of 0.50 and 1.60 for predicting no change"}}, "known_limit": "Against 12 measured cases on GaN and SiC, ten of this method's conduction edges were within about 0.8 eV, as often high as low. MgO's was about 3 eV too low, and that of an oxide of Al and Ti 1.5 eV too high. So a change in the barrier for electrons between insulators was no better than predicting none.", "caveats": ["By our own rule, a cell is partly crystallised if its cations' strongest Bragg peak is over half a perfect crystal's. Glassy ones have 0.15 to 0.4 of it, and some lie between.", "The hybrid's gaps of these glasses can miss those of real films by about 2 eV either way. Silica's is 9.9 eV against a measured 8.9 (Afanas'ev and Stesmans, 2000), and MgO's barriers on GaN are 2.3 eV for holes and 0.1 for electrons, against a measured 1.2 and 2.8 (Supardan and colleagues, 2019)."], "against_photoemission": "This very pair wasn't compared. In the check's SiO₂ on GaN, the barrier for holes is within 0.1 eV of the median of 2 series of measurements (whose values span 1.2 eV). Nitrogen moves the valence edge, and this design may miss by another amount.", "quench_ps": 13.8, "partly_crystallised": false, "strongest_bragg_peak_of_the_cations": 0.2, "barriers_ev": {"electrons": 3.347, "holes": 0.892}, "r2scan_gap_at_one_k_point_ev": 1.027, "largest_force_left_ev_angstrom": 0.078, "structure_from_learned_potential": {"lattice_angstrom": [[9.567, 5.524, 0.0], [-9.567, 5.524, 0.0], [0.0, 0.0, 46.537]], "sites_fractional": [["Ga", 0.0014, 0.5017, 0.6019], ["Ga", 0.1647, 0.8354, 0.5986], ["Ga", 0.0013, 0.0025, 0.605], ["Ga", 0.1707, 0.3381, 0.6022], ["Ga", 0.3343, 0.6738, 0.6009], ["Ga", 0.3394, 0.1672, 0.6054], ["Ga", 0.5064, 0.4959, 0.6021], ["Ga", 0.6745, 0.8306, 0.6032], ["Ga", 0.5161, 0.0072, 0.6054], ["Ga", 0.6685, 0.3323, 0.6003], ["Ga", 0.8341, 0.6789, 0.6014], ["Ga", 0.8403, 0.1745, 0.6037], ["N", 0.1667, 0.6673, 0.5874], ["N", 0.3424, 0.0015, 0.5909], ["N", 0.1715, 0.1673, 0.5906], ["N", 0.3393, 0.5054, 0.5906], ["N", 0.507, 0.8367, 0.5895], ["N", 0.499, 0.3286, 0.588], ["N", 0.665, 0.6647, 0.5873], ["N", 0.8369, 0.0046, 0.59], ["N", 0.674, 0.1692, 0.5885], ["N", 0.8355, 0.5087, 0.5899], ["N", 0.9985, 0.8408, 0.5877], ["N", 0.004, 0.3373, 0.5881], ["Ga", 0.1664, 0.6659, 0.546], ["Ga", 0.3365, 0.0019, 0.5479], ["Ga", 0.1674, 0.166, 0.548], ["Ga", 0.3342, 0.5006, 0.5474], ["Ga", 0.5016, 0.8346, 0.5474], ["Ga", 0.499, 0.3321, 0.5467], ["Ga", 0.6662, 0.6667, 0.5462], ["Ga", 0.8342, 0.0009, 0.5478], ["Ga", 0.6676, 0.1659, 0.5469], ["Ga", 0.8338, 0.5015, 0.5471], ["Ga", 0.9989, 0.8348, 0.5462], ["Ga", 0.9999, 0.3331, 0.5468], ["N", 0.0, 0.5, 0.5334], ["N", 0.1667, 0.8333, 0.5334], ["N", 0.0, 0.0, 0.5334], ["N", 0.1667, 0.3333, 0.5334], ["N", 0.3333, 0.6667, 0.5334], ["N", 0.3333, 0.1667, 0.5334], ["N", 0.5, 0.5, 0.5334], ["N", 0.6667, 0.8333, 0.5334], ["N", 0.5, 0.0, 0.5334], ["N", 0.6667, 0.3333, 0.5334], ["N", 0.8333, 0.6667, 0.5334], ["N", 0.8333, 0.1667, 0.5334], ["Ga", 0.0, 0.5, 0.4913], ["Ga", 0.1667, 0.8333, 0.4913], ["Ga", 0.0, 0.0, 0.4913], ["Ga", 0.1667, 0.3333, 0.4913], ["Ga", 0.3333, 0.6667, 0.4913], ["Ga", 0.3333, 0.1667, 0.4913], ["Ga", 0.5, 0.5, 0.4913], ["Ga", 0.6667, 0.8333, 0.4913], ["Ga", 0.5, 0.0, 0.4913], ["Ga", 0.6667, 0.3333, 0.4913], ["Ga", 0.8333, 0.6667, 0.4913], ["Ga", 0.8333, 0.1667, 0.4913], ["N", 0.1667, 0.6667, 0.4775], ["N", 0.3333, 1.0, 0.4775], ["N", 0.1667, 0.1667, 0.4775], ["N", 0.3333, 0.5, 0.4775], ["N", 0.5, 0.8333, 0.4775], ["N", 0.5, 0.3333, 0.4775], ["N", 0.6667, 0.6667, 0.4775], ["N", 0.8333, 1.0, 0.4775], ["N", 0.6667, 0.1667, 0.4775], ["N", 0.8333, 0.5, 0.4775], ["N", 0.0, 0.8333, 0.4775], ["N", 1.0, 0.3333, 0.4775], ["Ga", 0.1667, 0.6667, 0.4355], ["Ga", 0.3333, 1.0, 0.4355], ["Ga", 0.1667, 0.1667, 0.4355], ["Ga", 0.3333, 0.5, 0.4355], ["Ga", 0.5, 0.8333, 0.4355], ["Ga", 0.5, 0.3333, 0.4355], ["Ga", 0.6667, 0.6667, 0.4355], ["Ga", 0.8333, 1.0, 0.4355], ["Ga", 0.6667, 0.1667, 0.4355], ["Ga", 0.8333, 0.5, 0.4355], ["Ga", 0.0, 0.8333, 0.4355], ["Ga", 1.0, 0.3333, 0.4355], ["N", 0.0, 0.5, 0.4217], ["N", 0.1667, 0.8333, 0.4217], ["N", 0.0, 0.0, 0.4217], ["N", 0.1667, 0.3333, 0.4217], ["N", 0.3333, 0.6667, 0.4217], ["N", 0.3333, 0.1667, 0.4217], ["N", 0.5, 0.5, 0.4217], ["N", 0.6667, 0.8333, 0.4217], ["N", 0.5, 0.0, 0.4217], ["N", 0.6667, 0.3333, 0.4217], ["N", 0.8333, 0.6667, 0.4217], ["N", 0.8333, 0.1667, 0.4217], ["Ga", 0.0, 0.5, 0.3797], ["Ga", 0.1667, 0.8333, 0.3797], ["Ga", 0.0, 0.0, 0.3797], ["Ga", 0.1667, 0.3333, 0.3797], ["Ga", 0.3333, 0.6667, 0.3797], ["Ga", 0.3333, 0.1667, 0.3797], ["Ga", 0.5, 0.5, 0.3797], ["Ga", 0.6667, 0.8333, 0.3797], ["Ga", 0.5, 0.0, 0.3797], ["Ga", 0.6667, 0.3333, 0.3797], ["Ga", 0.8333, 0.6667, 0.3797], ["Ga", 0.8333, 0.1667, 0.3797], ["N", 0.1667, 0.6667, 0.3659], ["N", 0.3333, 1.0, 0.3659], ["N", 0.1667, 0.1667, 0.3659], ["N", 0.3333, 0.5, 0.3659], ["N", 0.5, 0.8333, 0.3659], ["N", 0.5, 0.3333, 0.3659], ["N", 0.6667, 0.6667, 0.3659], ["N", 0.8333, 1.0, 0.3659], ["N", 0.6667, 0.1667, 0.3659], ["N", 0.8333, 0.5, 0.3659], ["N", 0.0, 0.8333, 0.3659], ["N", 1.0, 0.3333, 0.3659], ["H", 0.3333, 1.0, 0.344], ["H", 0.1667, 0.1667, 0.344], ["H", 0.3333, 0.5, 0.344], ["H", 0.5, 0.8333, 0.344], ["H", 0.6667, 0.6667, 0.344], ["H", 0.6667, 0.1667, 0.344], ["H", 0.8333, 0.5, 0.344], ["H", 0.0, 0.8333, 0.344], ["H", 1.0, 0.3333, 0.344], ["Ga", 0.9914, 0.4942, 0.9985], ["Ga", 0.1622, 0.8315, 0.0054], ["Ga", 0.9951, 0.0019, 0.0069], ["Ga", 0.1616, 0.3323, 0.9982], ["Ga", 0.3375, 0.6698, 0.0002], ["Ga", 0.3357, 0.1671, 0.9987], ["Ga", 0.4957, 0.4993, 0.9994], ["Ga", 0.6677, 0.8379, 0.0006], ["Ga", 0.4948, 0.0053, 0.9994], ["Ga", 0.668, 0.333, 0.9962], ["Ga", 0.8224, 0.6603, 0.0035], ["Ga", 0.831, 0.1679, 0.9984], ["N", 0.1637, 0.6641, 0.0119], ["N", 0.3242, 0.9987, 0.0152], ["N", 0.1656, 0.1665, 0.0135], ["N", 0.3292, 0.4983, 0.0135], ["N", 0.501, 0.8412, 0.0136], ["N", 0.5025, 0.3356, 0.0124], ["N", 0.6563, 0.666, 0.0147], ["N", 0.8322, 0.0046, 0.0156], ["N", 0.6652, 0.1667, 0.0134], ["N", 0.8296, 0.4964, 0.0147], ["N", 0.9945, 0.832, 0.0136], ["N", 0.9989, 0.333, 0.0132], ["Ga", 0.166, 0.6641, 0.0557], ["Ga", 0.334, 0.0015, 0.0567], ["Ga", 0.1688, 0.1689, 0.056], ["Ga", 0.3331, 0.4993, 0.0554], ["Ga", 0.5006, 0.8354, 0.0555], ["Ga", 0.5022, 0.3345, 0.0548], ["Ga", 0.6638, 0.6662, 0.0563], ["Ga", 0.8316, 0.0013, 0.057], ["Ga", 0.6671, 0.1674, 0.0549], ["Ga", 0.8322, 0.4972, 0.0558], ["Ga", 0.9988, 0.8324, 0.0573], ["Ga", 0.9998, 0.3327, 0.055], ["N", 0.0, 0.5, 0.0696], ["N", 0.1667, 0.8333, 0.0696], ["N", 0.0, 0.0, 0.0696], ["N", 0.1667, 0.3333, 0.0696], ["N", 0.3333, 0.6667, 0.0696], ["N", 0.3333, 0.1667, 0.0696], ["N", 0.5, 0.5, 0.0696], ["N", 0.6667, 0.8333, 0.0696], ["N", 0.5, 0.0, 0.0696], ["N", 0.6667, 0.3333, 0.0696], ["N", 0.8333, 0.6667, 0.0696], ["N", 0.8333, 0.1667, 0.0696], ["Ga", 0.0, 0.5, 0.1116], ["Ga", 0.1667, 0.8333, 0.1116], ["Ga", 0.0, 0.0, 0.1116], ["Ga", 0.1667, 0.3333, 0.1116], ["Ga", 0.3333, 0.6667, 0.1116], ["Ga", 0.3333, 0.1667, 0.1116], ["Ga", 0.5, 0.5, 0.1116], ["Ga", 0.6667, 0.8333, 0.1116], ["Ga", 0.5, 0.0, 0.1116], ["Ga", 0.6667, 0.3333, 0.1116], ["Ga", 0.8333, 0.6667, 0.1116], ["Ga", 0.8333, 0.1667, 0.1116], ["N", 0.1667, 0.6667, 0.1254], ["N", 0.3333, 1.0, 0.1254], ["N", 0.1667, 0.1667, 0.1254], ["N", 0.3333, 0.5, 0.1254], ["N", 0.5, 0.8333, 0.1254], ["N", 0.5, 0.3333, 0.1254], ["N", 0.6667, 0.6667, 0.1254], ["N", 0.8333, 1.0, 0.1254], ["N", 0.6667, 0.1667, 0.1254], ["N", 0.8333, 0.5, 0.1254], ["N", 0.0, 0.8333, 0.1254], ["N", 1.0, 0.3333, 0.1254], ["Ga", 0.1667, 0.6667, 0.1674], ["Ga", 0.3333, 1.0, 0.1674], ["Ga", 0.1667, 0.1667, 0.1674], ["Ga", 0.3333, 0.5, 0.1674], ["Ga", 0.5, 0.8333, 0.1674], ["Ga", 0.5, 0.3333, 0.1674], ["Ga", 0.6667, 0.6667, 0.1674], ["Ga", 0.8333, 1.0, 0.1674], ["Ga", 0.6667, 0.1667, 0.1674], ["Ga", 0.8333, 0.5, 0.1674], ["Ga", 0.0, 0.8333, 0.1674], ["Ga", 1.0, 0.3333, 0.1674], ["N", 0.0, 0.5, 0.1812], ["N", 0.1667, 0.8333, 0.1812], ["N", 0.0, 0.0, 0.1812], ["N", 0.1667, 0.3333, 0.1812], ["N", 0.3333, 0.6667, 0.1812], ["N", 0.3333, 0.1667, 0.1812], ["N", 0.5, 0.5, 0.1812], ["N", 0.6667, 0.8333, 0.1812], ["N", 0.5, 0.0, 0.1812], ["N", 0.6667, 0.3333, 0.1812], ["N", 0.8333, 0.6667, 0.1812], ["N", 0.8333, 0.1667, 0.1812], ["Ga", 0.0, 0.5, 0.2232], ["Ga", 0.1667, 0.8333, 0.2232], ["Ga", 0.0, 0.0, 0.2232], ["Ga", 0.1667, 0.3333, 0.2232], ["Ga", 0.3333, 0.6667, 0.2232], ["Ga", 0.3333, 0.1667, 0.2232], ["Ga", 0.5, 0.5, 0.2232], ["Ga", 0.6667, 0.8333, 0.2232], ["Ga", 0.5, 0.0, 0.2232], ["Ga", 0.6667, 0.3333, 0.2232], ["Ga", 0.8333, 0.6667, 0.2232], ["Ga", 0.8333, 0.1667, 0.2232], ["N", 0.1667, 0.6667, 0.237], ["N", 0.3333, 1.0, 0.237], ["N", 0.1667, 0.1667, 0.237], ["N", 0.3333, 0.5, 0.237], ["N", 0.5, 0.8333, 0.237], ["N", 0.5, 0.3333, 0.237], ["N", 0.6667, 0.6667, 0.237], ["N", 0.8333, 1.0, 0.237], ["N", 0.6667, 0.1667, 0.237], ["N", 0.8333, 0.5, 0.237], ["N", 0.0, 0.8333, 0.237], ["N", 1.0, 0.3333, 0.237], ["H", 0.3333, 1.0, 0.2589], ["H", 0.1667, 0.1667, 0.2589], ["H", 0.3333, 0.5, 0.2589], ["H", 0.5, 0.8333, 0.2589], ["H", 0.6667, 0.6667, 0.2589], ["H", 0.6667, 0.1667, 0.2589], ["H", 0.8333, 0.5, 0.2589], ["H", 0.0, 0.8333, 0.2589], ["H", 1.0, 0.3333, 0.2589], ["O", 0.0758, 0.655, 0.7442], ["O", 0.793, 0.6122, 0.7205], ["O", 0.7604, 0.3126, 0.8034], ["N", 0.5645, 0.0448, 0.7473], ["O", 0.3566, 0.3893, 0.7823], ["N", 0.1002, 0.6859, 0.6839], ["Si", 0.4038, 0.6493, 0.8453], ["O", 0.1571, 0.6483, 0.9143], ["O", 0.8498, 0.1666, 0.96], ["O", 0.9453, 0.7044, 0.8346], ["O", 0.595, 0.6273, 0.7787], ["Si", 0.9281, 0.3676, 0.8789], ["O", 0.6613, 0.3124, 0.6393], ["O", 0.2031, 0.8537, 0.8474], ["O", 0.482, 0.6605, 0.7333], ["O", 0.5277, 0.4269, 0.7377], ["O", 0.8485, 0.1468, 0.7976], ["O", 0.5053, 0.8074, 0.8361], ["O", 0.3385, 0.2168, 0.9616], ["Si", 0.1231, 0.7729, 0.9134], ["O", 0.2275, 0.5731, 0.7179], ["Si", 0.0225, 0.2085, 0.6554], ["O", 0.9824, 0.0722, 0.767], ["O", 0.1575, 0.3353, 0.6415], ["N", 0.2032, 0.0615, 0.6955], ["N", 0.0984, 0.9973, 0.8207], ["O", 0.5324, 0.2928, 0.7822], ["N", 0.2963, 0.122, 0.8678], ["O", 0.0461, 0.7741, 0.9435], ["Si", 0.5464, 0.1563, 0.9406], ["Si", 0.7802, 0.8331, 0.6684], ["O", 0.2561, 0.9246, 0.7424], ["Si", 0.6678, 0.4525, 0.7215], ["O", 0.26, 0.9164, 0.9046], ["Si", 0.6629, 0.4388, 0.6562], ["Si", 0.3843, 0.6376, 0.7067], ["O", 0.6149, 0.0659, 0.9283], ["Si", 0.5874, 0.1428, 0.7203], ["O", 0.6462, 0.5415, 0.8249], ["O", 0.5773, 0.7376, 0.9224], ["Si", 0.8447, 0.304, 0.7197], ["Si", 0.2941, 0.0703, 0.7264], ["O", 0.2976, 0.654, 0.8684], ["O", 0.1216, 0.7953, 0.792], ["Si", 0.8997, 0.9029, 0.7681], ["O", 0.7391, 0.8726, 0.9649], ["Si", 0.4069, 0.253, 0.8918], ["N", 0.8658, 0.1834, 0.6445], ["Si", 0.6009, 0.5322, 0.8583], ["O", 0.4434, 0.0537, 0.9656], ["Si", 0.3123, 0.3296, 0.9459], ["N", 0.7631, 0.8347, 0.7429], ["Si", 0.4282, 0.3241, 0.7631], ["O", 0.9044, 0.4944, 0.8684], ["O", 0.3021, 0.1813, 0.7498], ["O", 0.83, 0.5626, 0.6587], ["Si", 0.3465, 0.0934, 0.6745], ["O", 0.8354, 0.7903, 0.9215], ["O", 0.5204, 0.3762, 0.8714], ["O", 0.389, 0.6992, 0.9628], ["O", 0.6578, 0.688, 0.6824], ["N", 0.8436, 0.2959, 0.911], ["Si", 0.9593, 0.5379, 0.6685], ["O", 0.3278, 0.9396, 0.6689], ["Si", 0.2495, 0.3894, 0.8055], ["O", 0.5155, 0.7157, 0.6419], ["Si", 0.8602, 0.7808, 0.7227], ["Si", 0.8723, 0.6839, 0.9377], ["O", 0.9022, 0.2822, 0.8488], ["O", 0.3609, 0.1724, 0.6451], ["O", 0.9616, 0.4726, 0.9603], ["Si", 0.0959, 0.5961, 0.7141], ["O", 0.7355, 0.9485, 0.6757], ["O", 0.0104, 0.7508, 0.8889], ["Si", 0.5098, 0.9578, 0.8351], ["O", 0.0142, 0.4967, 0.6407], ["O", 0.3102, 0.7469, 0.6405], ["N", 0.9925, 0.8483, 0.7476], ["O", 0.4402, 0.7875, 0.6901], ["Si", 0.7234, 0.0853, 0.6655], ["O", 0.7837, 0.6339, 0.9664], ["Si", 0.2155, 0.5643, 0.8962], ["O", 0.6722, 0.0771, 0.8385], ["Si", 0.8312, 0.4043, 0.938], ["O", 0.8011, 0.0056, 0.9145], ["O", 0.1047, 0.8114, 0.6359], ["O", 0.2337, 0.2836, 0.8319], ["Si", 0.0905, 0.842, 0.8233], ["O", 0.3211, 0.3065, 0.9116], ["O", 0.0367, 0.059, 0.6468], ["Si", 0.4692, 0.827, 0.6564], ["O", 0.0267, 0.1689, 0.6894], ["Si", 0.7834, 0.133, 0.928], ["O", 0.3204, 0.5417, 0.9162], ["O", 0.1053, 0.3369, 0.7878], ["Si", 0.9672, 0.2082, 0.7733], ["N", 0.7224, 0.1744, 0.697], ["O", 0.7491, 0.619, 0.874], ["O", 0.4516, 0.4949, 0.9559], ["Si", 0.6997, 0.3633, 0.7777], ["O", 0.8383, 0.8001, 0.7965], ["N", 0.6749, 0.3089, 0.956], ["Si", 0.9006, 0.6378, 0.8667], ["O", 0.3888, 0.5299, 0.6833], ["O", 0.6201, 0.3993, 0.6893], ["O", 0.1778, 0.3294, 0.959], ["Si", 0.5994, 0.7437, 0.757], ["Si", 0.2054, 0.1297, 0.8394], ["O", 0.3123, 0.5431, 0.8192], ["O", 0.091, 0.4173, 0.8853], ["Si", 0.1124, 0.8053, 0.7578], ["Si", 0.7381, 0.8544, 0.9307], ["O", 0.5547, 0.8356, 0.7762], ["Si", 0.5226, 0.5935, 0.6623], ["O", 0.774, 0.5341, 0.7795], ["N", 0.4458, 0.1373, 0.7059], ["N", 0.4445, 0.9796, 0.8047], ["Si", 0.2021, 0.793, 0.6583], ["O", 0.4519, 0.9855, 0.8652], ["O", 0.4967, 0.593, 0.8611], ["N", 0.9176, 0.8689, 0.6904], ["O", 0.7976, 0.814, 0.6339], ["N", 0.5568, 0.4935, 0.6412], ["Si", 0.3015, 0.9666, 0.8713], ["Si", 0.0502, 0.0332, 0.6833], ["Si", 0.5123, 0.9561, 0.7761], ["O", 0.4782, 0.1906, 0.9127], ["N", 0.5715, 0.9932, 0.6448], ["O", 0.8362, 0.5387, 0.9214], ["N", 0.7162, 0.3357, 0.7387], ["Si", 0.7217, 0.6309, 0.7966], ["Si", 0.4393, 0.6288, 0.9395], ["O", 0.9244, 0.2663, 0.7447], ["Si", 0.794, 0.2079, 0.8227], ["N", 0.9504, 0.4486, 0.7006]]}, "structure_after_r2scan": {"lattice_angstrom": [[9.567, 5.524, 0.0], [-9.567, 5.524, 0.0], [0.0, 0.0, 46.537]], "sites_fractional": [["Ga", 0.0004, 0.4993, 0.6024], ["Ga", 0.1639, 0.8317, 0.599], ["Ga", 0.001, 0.9996, 0.605], ["Ga", 0.1691, 0.3348, 0.6026], ["Ga", 0.3335, 0.6701, 0.6011], ["Ga", 0.3387, 0.1642, 0.6057], ["Ga", 0.5062, 0.4926, 0.6024], ["Ga", 0.6733, 0.8269, 0.6034], ["Ga", 0.5152, 0.0032, 0.6058], ["Ga", 0.6681, 0.3294, 0.6006], ["Ga", 0.8337, 0.6773, 0.6024], ["Ga", 0.8397, 0.1711, 0.604], ["N", 0.1663, 0.6643, 0.5874], ["N", 0.3413, 0.9984, 0.5911], ["N", 0.1712, 0.165, 0.5906], ["N", 0.3385, 0.502, 0.5908], ["N", 0.5061, 0.8333, 0.5895], ["N", 0.4985, 0.3254, 0.588], ["N", 0.6645, 0.6617, 0.5873], ["N", 0.8364, 0.0011, 0.5901], ["N", 0.6732, 0.1657, 0.5886], ["N", 0.8348, 0.5066, 0.5901], ["N", 0.9985, 0.8383, 0.5878], ["N", 0.003, 0.3348, 0.5882], ["Ga", 0.1662, 0.6655, 0.5462], ["Ga", 0.3364, 0.0016, 0.5481], ["Ga", 0.1674, 0.1658, 0.5482], ["Ga", 0.334, 0.5001, 0.5477], ["Ga", 0.5015, 0.8343, 0.5476], ["Ga", 0.4989, 0.3317, 0.5469], ["Ga", 0.6663, 0.6663, 0.5464], ["Ga", 0.8341, 0.0005, 0.548], ["Ga", 0.6675, 0.1655, 0.5471], ["Ga", 0.8338, 0.5016, 0.5475], ["Ga", 0.9987, 0.8345, 0.5464], ["Ga", 0.9998, 0.3329, 0.547], ["N", 0.0, 0.5, 0.5334], ["N", 0.1667, 0.8333, 0.5334], ["N", 0.0, 0.0, 0.5334], ["N", 0.1667, 0.3333, 0.5334], ["N", 0.3333, 0.6667, 0.5334], ["N", 0.3333, 0.1667, 0.5334], ["N", 0.5, 0.5, 0.5334], ["N", 0.6667, 0.8333, 0.5334], ["N", 0.5, 0.0, 0.5334], ["N", 0.6667, 0.3333, 0.5334], ["N", 0.8333, 0.6667, 0.5334], ["N", 0.8333, 0.1667, 0.5334], ["Ga", 0.0, 0.5, 0.4913], ["Ga", 0.1667, 0.8333, 0.4913], ["Ga", 0.0, 0.0, 0.4913], ["Ga", 0.1667, 0.3333, 0.4913], ["Ga", 0.3333, 0.6667, 0.4913], ["Ga", 0.3333, 0.1667, 0.4913], ["Ga", 0.5, 0.5, 0.4913], ["Ga", 0.6667, 0.8333, 0.4913], ["Ga", 0.5, 0.0, 0.4913], ["Ga", 0.6667, 0.3333, 0.4913], ["Ga", 0.8333, 0.6667, 0.4913], ["Ga", 0.8333, 0.1667, 0.4913], ["N", 0.1667, 0.6667, 0.4775], ["N", 0.3333, 1.0, 0.4775], ["N", 0.1667, 0.1667, 0.4775], ["N", 0.3333, 0.5, 0.4775], ["N", 0.5, 0.8333, 0.4775], ["N", 0.5, 0.3333, 0.4775], ["N", 0.6667, 0.6667, 0.4775], ["N", 0.8333, 1.0, 0.4775], ["N", 0.6667, 0.1667, 0.4775], ["N", 0.8333, 0.5, 0.4775], ["N", 0.0, 0.8333, 0.4775], ["N", 1.0, 0.3333, 0.4775], ["Ga", 0.1667, 0.6667, 0.4355], ["Ga", 0.3333, 1.0, 0.4355], ["Ga", 0.1667, 0.1667, 0.4355], ["Ga", 0.3333, 0.5, 0.4355], ["Ga", 0.5, 0.8333, 0.4355], ["Ga", 0.5, 0.3333, 0.4355], ["Ga", 0.6667, 0.6667, 0.4355], ["Ga", 0.8333, 1.0, 0.4355], ["Ga", 0.6667, 0.1667, 0.4355], ["Ga", 0.8333, 0.5, 0.4355], ["Ga", 0.0, 0.8333, 0.4355], ["Ga", 1.0, 0.3333, 0.4355], ["N", 0.0, 0.5, 0.4217], ["N", 0.1667, 0.8333, 0.4217], ["N", 0.0, 0.0, 0.4217], ["N", 0.1667, 0.3333, 0.4217], ["N", 0.3333, 0.6667, 0.4217], ["N", 0.3333, 0.1667, 0.4217], ["N", 0.5, 0.5, 0.4217], ["N", 0.6667, 0.8333, 0.4217], ["N", 0.5, 0.0, 0.4217], ["N", 0.6667, 0.3333, 0.4217], ["N", 0.8333, 0.6667, 0.4217], ["N", 0.8333, 0.1667, 0.4217], ["Ga", 0.0, 0.5, 0.3797], ["Ga", 0.1667, 0.8333, 0.3797], ["Ga", 0.0, 0.0, 0.3797], ["Ga", 0.1667, 0.3333, 0.3797], ["Ga", 0.3333, 0.6667, 0.3797], ["Ga", 0.3333, 0.1667, 0.3797], ["Ga", 0.5, 0.5, 0.3797], ["Ga", 0.6667, 0.8333, 0.3797], ["Ga", 0.5, 0.0, 0.3797], ["Ga", 0.6667, 0.3333, 0.3797], ["Ga", 0.8333, 0.6667, 0.3797], ["Ga", 0.8333, 0.1667, 0.3797], ["N", 0.1667, 0.6667, 0.3659], ["N", 0.3333, 1.0, 0.3659], ["N", 0.1667, 0.1667, 0.3659], ["N", 0.3333, 0.5, 0.3659], ["N", 0.5, 0.8333, 0.3659], ["N", 0.5, 0.3333, 0.3659], ["N", 0.6667, 0.6667, 0.3659], ["N", 0.8333, 1.0, 0.3659], ["N", 0.6667, 0.1667, 0.3659], ["N", 0.8333, 0.5, 0.3659], ["N", 0.0, 0.8333, 0.3659], ["N", 1.0, 0.3333, 0.3659], ["H", 0.3333, 1.0, 0.344], ["H", 0.1667, 0.1667, 0.344], ["H", 0.3333, 0.5, 0.344], ["H", 0.5, 0.8333, 0.344], ["H", 0.6667, 0.6667, 0.344], ["H", 0.6667, 0.1667, 0.344], ["H", 0.8333, 0.5, 0.344], ["H", 0.0, 0.8333, 0.344], ["H", 1.0, 0.3333, 0.344], ["Ga", 0.9926, 0.4944, 0.9984], ["Ga", 0.1632, 0.8318, 0.0041], ["Ga", 0.9947, 0.0015, 0.0061], ["Ga", 0.1626, 0.3323, 0.998], ["Ga", 0.34, 0.67, 0.9998], ["Ga", 0.3353, 0.1668, 0.9989], ["Ga", 0.4965, 0.4988, 0.9992], ["Ga", 0.6683, 0.838, 0.0002], ["Ga", 0.4956, 0.0055, 0.9996], ["Ga", 0.6688, 0.3327, 0.9962], ["Ga", 0.8233, 0.6604, 0.0033], ["Ga", 0.8319, 0.1677, 0.9985], ["N", 0.1659, 0.6648, 0.0116], ["N", 0.3247, 0.9986, 0.0151], ["N", 0.1653, 0.1662, 0.0135], ["N", 0.3305, 0.4985, 0.0134], ["N", 0.5021, 0.8415, 0.0136], ["N", 0.5031, 0.3355, 0.0126], ["N", 0.6572, 0.6659, 0.0145], ["N", 0.8322, 0.0043, 0.0157], ["N", 0.6662, 0.167, 0.0135], ["N", 0.8306, 0.4966, 0.0146], ["N", 0.9958, 0.8323, 0.0136], ["N", 0.0001, 0.3331, 0.0132], ["Ga", 0.1663, 0.6645, 0.0553], ["Ga", 0.3336, 0.0011, 0.0565], ["Ga", 0.1683, 0.1687, 0.0558], ["Ga", 0.3331, 0.4993, 0.0552], ["Ga", 0.5009, 0.8355, 0.0554], ["Ga", 0.5023, 0.3347, 0.0547], ["Ga", 0.6637, 0.6661, 0.056], ["Ga", 0.8317, 0.0013, 0.0568], ["Ga", 0.6672, 0.1674, 0.0549], ["Ga", 0.8322, 0.4972, 0.0557], ["Ga", 0.9991, 0.8326, 0.0569], ["Ga", 0.0, 0.3327, 0.0549], ["N", 0.0, 0.5, 0.0696], ["N", 0.1667, 0.8333, 0.0696], ["N", 0.0, 0.0, 0.0696], ["N", 0.1667, 0.3333, 0.0696], ["N", 0.3333, 0.6667, 0.0696], ["N", 0.3333, 0.1667, 0.0696], ["N", 0.5, 0.5, 0.0696], ["N", 0.6667, 0.8333, 0.0696], ["N", 0.5, 0.0, 0.0696], ["N", 0.6667, 0.3333, 0.0696], ["N", 0.8333, 0.6667, 0.0696], ["N", 0.8333, 0.1667, 0.0696], ["Ga", 0.0, 0.5, 0.1116], ["Ga", 0.1667, 0.8333, 0.1116], ["Ga", 0.0, 0.0, 0.1116], ["Ga", 0.1667, 0.3333, 0.1116], ["Ga", 0.3333, 0.6667, 0.1116], ["Ga", 0.3333, 0.1667, 0.1116], ["Ga", 0.5, 0.5, 0.1116], ["Ga", 0.6667, 0.8333, 0.1116], ["Ga", 0.5, 0.0, 0.1116], ["Ga", 0.6667, 0.3333, 0.1116], ["Ga", 0.8333, 0.6667, 0.1116], ["Ga", 0.8333, 0.1667, 0.1116], ["N", 0.1667, 0.6667, 0.1254], ["N", 0.3333, 1.0, 0.1254], ["N", 0.1667, 0.1667, 0.1254], ["N", 0.3333, 0.5, 0.1254], ["N", 0.5, 0.8333, 0.1254], ["N", 0.5, 0.3333, 0.1254], ["N", 0.6667, 0.6667, 0.1254], ["N", 0.8333, 1.0, 0.1254], ["N", 0.6667, 0.1667, 0.1254], ["N", 0.8333, 0.5, 0.1254], ["N", 0.0, 0.8333, 0.1254], ["N", 1.0, 0.3333, 0.1254], ["Ga", 0.1667, 0.6667, 0.1674], ["Ga", 0.3333, 1.0, 0.1674], ["Ga", 0.1667, 0.1667, 0.1674], ["Ga", 0.3333, 0.5, 0.1674], ["Ga", 0.5, 0.8333, 0.1674], ["Ga", 0.5, 0.3333, 0.1674], ["Ga", 0.6667, 0.6667, 0.1674], ["Ga", 0.8333, 1.0, 0.1674], ["Ga", 0.6667, 0.1667, 0.1674], ["Ga", 0.8333, 0.5, 0.1674], ["Ga", 0.0, 0.8333, 0.1674], ["Ga", 1.0, 0.3333, 0.1674], ["N", 0.0, 0.5, 0.1812], ["N", 0.1667, 0.8333, 0.1812], ["N", 0.0, 0.0, 0.1812], ["N", 0.1667, 0.3333, 0.1812], ["N", 0.3333, 0.6667, 0.1812], ["N", 0.3333, 0.1667, 0.1812], ["N", 0.5, 0.5, 0.1812], ["N", 0.6667, 0.8333, 0.1812], ["N", 0.5, 0.0, 0.1812], ["N", 0.6667, 0.3333, 0.1812], ["N", 0.8333, 0.6667, 0.1812], ["N", 0.8333, 0.1667, 0.1812], ["Ga", 0.0, 0.5, 0.2232], ["Ga", 0.1667, 0.8333, 0.2232], ["Ga", 0.0, 0.0, 0.2232], ["Ga", 0.1667, 0.3333, 0.2232], ["Ga", 0.3333, 0.6667, 0.2232], ["Ga", 0.3333, 0.1667, 0.2232], ["Ga", 0.5, 0.5, 0.2232], ["Ga", 0.6667, 0.8333, 0.2232], ["Ga", 0.5, 0.0, 0.2232], ["Ga", 0.6667, 0.3333, 0.2232], ["Ga", 0.8333, 0.6667, 0.2232], ["Ga", 0.8333, 0.1667, 0.2232], ["N", 0.1667, 0.6667, 0.237], ["N", 0.3333, 1.0, 0.237], ["N", 0.1667, 0.1667, 0.237], ["N", 0.3333, 0.5, 0.237], ["N", 0.5, 0.8333, 0.237], ["N", 0.5, 0.3333, 0.237], ["N", 0.6667, 0.6667, 0.237], ["N", 0.8333, 1.0, 0.237], ["N", 0.6667, 0.1667, 0.237], ["N", 0.8333, 0.5, 0.237], ["N", 0.0, 0.8333, 0.237], ["N", 1.0, 0.3333, 0.237], ["H", 0.3333, 1.0, 0.2589], ["H", 0.1667, 0.1667, 0.2589], ["H", 0.3333, 0.5, 0.2589], ["H", 0.5, 0.8333, 0.2589], ["H", 0.6667, 0.6667, 0.2589], ["H", 0.6667, 0.1667, 0.2589], ["H", 0.8333, 0.5, 0.2589], ["H", 0.0, 0.8333, 0.2589], ["H", 1.0, 0.3333, 0.2589], ["O", 0.0726, 0.6438, 0.7447], ["O", 0.7895, 0.6023, 0.7205], ["O", 0.7648, 0.3045, 0.8033], ["N", 0.5605, 0.0298, 0.7468], ["O", 0.3583, 0.3761, 0.7835], ["N", 0.0995, 0.677, 0.6843], ["Si", 0.4069, 0.6441, 0.845], ["O", 0.1662, 0.6486, 0.9149], ["O", 0.8529, 0.1651, 0.9603], ["O", 0.9534, 0.7041, 0.8353], ["O", 0.5945, 0.6168, 0.779], ["Si", 0.9317, 0.3668, 0.8794], ["O", 0.6585, 0.3044, 0.6394], ["O", 0.2104, 0.8526, 0.8477], ["O", 0.4813, 0.6484, 0.7332], ["O", 0.5251, 0.4141, 0.7382], ["O", 0.8577, 0.1414, 0.799], ["O", 0.5096, 0.8029, 0.8366], ["O", 0.338, 0.214, 0.9618], ["Si", 0.132, 0.7731, 0.9137], ["O", 0.2256, 0.5632, 0.7184], ["Si", 0.0212, 0.2001, 0.6558], ["O", 0.9821, 0.0636, 0.7667], ["O", 0.1556, 0.3273, 0.6418], ["N", 0.2021, 0.0548, 0.6958], ["N", 0.1035, 0.9945, 0.8206], ["O", 0.5351, 0.2831, 0.7829], ["N", 0.3028, 0.1209, 0.8678], ["O", 0.0554, 0.7731, 0.9442], ["Si", 0.5486, 0.1534, 0.9406], ["Si", 0.7789, 0.8243, 0.6686], ["O", 0.2537, 0.9109, 0.7415], ["Si", 0.6656, 0.4416, 0.7219], ["O", 0.2675, 0.9165, 0.9047], ["Si", 0.6612, 0.4305, 0.6567], ["Si", 0.3821, 0.6275, 0.7071], ["O", 0.6182, 0.0633, 0.9288], ["Si", 0.5853, 0.1308, 0.7204], ["O", 0.6525, 0.5352, 0.8253], ["O", 0.5883, 0.7328, 0.9222], ["Si", 0.8436, 0.2946, 0.7201], ["Si", 0.2936, 0.059, 0.7265], ["O", 0.299, 0.6471, 0.868], ["O", 0.1254, 0.7911, 0.7921], ["Si", 0.8989, 0.8941, 0.7683], ["O", 0.7458, 0.8736, 0.965], ["Si", 0.4121, 0.2515, 0.8917], ["N", 0.8645, 0.1748, 0.6447], ["Si", 0.6074, 0.5305, 0.8585], ["O", 0.4449, 0.0501, 0.9655], ["Si", 0.315, 0.3279, 0.9456], ["N", 0.7612, 0.8252, 0.7433], ["Si", 0.4288, 0.311, 0.7639], ["O", 0.9096, 0.4947, 0.8693], ["O", 0.3034, 0.1674, 0.7508], ["O", 0.8284, 0.5531, 0.659], ["Si", 0.3441, 0.0866, 0.6746], ["O", 0.8506, 0.7984, 0.922], ["O", 0.5307, 0.3761, 0.8725], ["O", 0.404, 0.7008, 0.9631], ["O", 0.6555, 0.6799, 0.6825], ["N", 0.8445, 0.2945, 0.9113], ["Si", 0.9581, 0.5288, 0.669], ["O", 0.3238, 0.9333, 0.6673], ["Si", 0.2517, 0.3833, 0.8057], ["O", 0.5129, 0.7072, 0.6419], ["Si", 0.8577, 0.7709, 0.7231], ["Si", 0.8816, 0.6863, 0.9377], ["O", 0.9067, 0.2828, 0.8493], ["O", 0.3582, 0.1674, 0.6454], ["O", 0.9631, 0.4709, 0.9605], ["Si", 0.0943, 0.5868, 0.7145], ["O", 0.7326, 0.9386, 0.6756], ["O", 0.0161, 0.7491, 0.8899], ["Si", 0.5169, 0.9546, 0.8355], ["O", 0.0124, 0.4884, 0.6409], ["O", 0.308, 0.7383, 0.6407], ["N", 0.9907, 0.8382, 0.7478], ["O", 0.4357, 0.7768, 0.6902], ["Si", 0.7221, 0.0766, 0.6658], ["O", 0.7905, 0.6374, 0.9661], ["Si", 0.2206, 0.5621, 0.8963], ["O", 0.6799, 0.0717, 0.8393], ["Si", 0.8329, 0.4032, 0.9381], ["O", 0.8055, 0.0059, 0.9146], ["O", 0.0985, 0.7964, 0.6358], ["O", 0.2323, 0.2796, 0.8329], ["Si", 0.0976, 0.8404, 0.8234], ["O", 0.3257, 0.305, 0.9115], ["O", 0.0356, 0.0511, 0.6472], ["Si", 0.4669, 0.8182, 0.6566], ["O", 0.0245, 0.1608, 0.6897], ["Si", 0.7867, 0.1324, 0.9283], ["O", 0.3278, 0.5417, 0.9163], ["O", 0.1099, 0.3317, 0.7872], ["Si", 0.9702, 0.201, 0.7735], ["N", 0.7221, 0.1651, 0.6973], ["O", 0.7555, 0.6223, 0.8743], ["O", 0.4561, 0.4918, 0.956], ["Si", 0.7019, 0.355, 0.778], ["O", 0.8387, 0.7922, 0.7968], ["N", 0.6763, 0.307, 0.9562], ["Si", 0.9066, 0.6384, 0.8671], ["O", 0.3865, 0.5207, 0.6834], ["O", 0.6173, 0.3898, 0.6896], ["O", 0.1819, 0.3309, 0.9589], ["Si", 0.5971, 0.7326, 0.7573], ["Si", 0.2083, 0.1264, 0.8396], ["O", 0.3161, 0.5387, 0.8187], ["O", 0.0933, 0.4142, 0.8868], ["Si", 0.1113, 0.7958, 0.7579], ["Si", 0.7467, 0.8554, 0.9307], ["O", 0.5492, 0.8219, 0.7766], ["Si", 0.5206, 0.5853, 0.6625], ["O", 0.7754, 0.5257, 0.7796], ["N", 0.4442, 0.1259, 0.7057], ["N", 0.453, 0.9783, 0.8052], ["Si", 0.1989, 0.7836, 0.6584], ["O", 0.4594, 0.9837, 0.8656], ["O", 0.4988, 0.5862, 0.8607], ["N", 0.9156, 0.8603, 0.6906], ["O", 0.7964, 0.8059, 0.634], ["N", 0.5561, 0.4864, 0.6414], ["Si", 0.3094, 0.966, 0.8713], ["Si", 0.048, 0.025, 0.684], ["Si", 0.5146, 0.9479, 0.7765], ["O", 0.4811, 0.1874, 0.9128], ["N", 0.5704, 0.9846, 0.6449], ["O", 0.8402, 0.539, 0.9218], ["N", 0.7152, 0.3257, 0.7389], ["Si", 0.7231, 0.6227, 0.7965], ["Si", 0.4485, 0.6273, 0.9392], ["O", 0.9233, 0.2574, 0.7452], ["Si", 0.7998, 0.203, 0.8233], ["N", 0.9494, 0.4392, 0.7009]]}, "definitions": "The barrier for holes is the channel's valence edge less the insulator's, and that for electrons is the insulator's conduction edge less the channel's. By our own rule, the glass's valence edge passes over one filled level for every 20 anions, which in oxides usually puts it 0.2 to 0.7 eV under the highest, and with nitrogen can put it further. Its conduction edge passes over up to as many empty levels that are spread over fewer than ten atoms.", "run_times": ["r²SCAN and HSE06 on the channel's crystal (4 atoms): 11 s on 16 vCPUs (Intel Xeon).", "melt, quench and vibrations of the glass with PET-MAD, 6 runs (121 atoms): 1,526 to 1,768 s each on 4 vCPUs (Intel Xeon).", "r²SCAN relaxation of the glass in the DFT code, 6 runs (121 atoms): 119 to 493 s each on 16 vCPUs (AMD EPYC, Intel Xeon).", "levels of the glass in the DFT code, once with HSE06 and twice with dielectric-dependent PBE0, 6 runs (121 atoms): 172 to 542 s each on 16 vCPUs (AMD EPYC, Intel Xeon).", "melt and quench of the insulator on the channel with PET-MAD, 10 runs (303 atoms): 851 to 1,720 s each on 16 vCPUs (AMD EPYC, Intel Xeon).", "r²SCAN relaxation of the stack in the DFT code, 10 runs (393 atoms): 358 to 1,155 s each on 16 vCPUs (AMD EPYC, Intel Xeon)."]}